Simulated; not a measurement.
{"formula": "NiPd2AuAl4", "space_group": "R-3m", "property": "plasma frequency and Fermi velocity", "method": {"name": "r²SCAN", "program": "The DFT code and BoltzTraP2 26.3.1", "known_error": "In our tests on 28 metals, its plasma frequencies missed the measured ones by 13% in the median and were mostly too high, most of all in the magnets Fe and FeSn, at 1.7 and 2.6 times the measured."}, "notes": ["BoltzTraP2 interpolated the bands from 213 irreducible k-points. The sums over the Fermi surface are at 300 K, without spin–orbit coupling. The plasma frequency is Drude's, unscreened. All electrons are taken to have one mean free path λ, which isn't calculated. Correlations that make electrons heavier are left out."], "values": {"plasma_frequency_eV": 7.37, "rms_fermi_velocity_1e5_m_per_s": 10.4, "resistivity_times_mean_free_path_1e-16_ohm_m2": 9.58, "lowest_plasma_frequency_eV": 7.1, "highest_plasma_frequency_eV": 7.49, "resistivity_times_mean_free_path_along_best_axis_1e-16_ohm_m2": 9.29, "resistivity_times_mean_free_path_along_worst_axis_1e-16_ohm_m2": 10.2}, "structure": {"cell": {"a": 4.282, "c": 21.283}, "sites": [["Ni", "3a", 0, 0, 0], ["Pd", "6c", 0, 0, 0.2527], ["Au", "3b", 0, 0, 0.5], ["Al", "6c", 0, 0, 0.1183], ["Al", "6c", 0, 0, 0.3708]], "relaxed_in": "r²SCAN", "starting_structure": "a calculated one from the Alexandria database"}, "ground_state": {"method": "r²SCAN", "program": "dft", "energy_above_hull_meV_per_atom": 74, "magnetic_order": "none"}, "notes_on_the_results": {"notes": ["The plasma frequency is 7.49 eV in the ab plane and 7.10 along c, with a root mean square of 7.37. On their own k-mesh, these sums have 0.27 states per eV and atom at the Fermi level.", "The resistivity times λ is 9.29 × 10⁻¹⁶ Ω m² in the ab plane and 10.2 along c, with a harmonic mean of 9.58."]}, "run_times": {"this_property": ["r²SCAN single point with band energies (8 atoms, 500 k-points, bands at 98 k-points): 12 s on 4 vCPUs (AMD EPYC).", "r²SCAN single point with band energies, 2 runs (8 atoms, 500 k-points): 7 s (bands at 213 k-points) and 8 s (bands at 320 k-points) on 16 vCPUs (AMD EPYC).", "BoltzTraP2, band interpolation and Boltzmann transport, 2 runs (8 atoms, 5 bands): 11 s (98 irreducible k-points) and 12 s (213 irreducible k-points) on 4 vCPUs (AMD EPYC).", "Together these used 6.3 vCPU-minutes."]}}